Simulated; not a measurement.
{"formula": "Hg4I", "space_group": "C2/m", "property": "plasma frequency and Fermi velocity", "method": {"name": "r²SCAN+rVV10", "program": "The DFT code and BoltzTraP2 26.3.1", "known_error": "In our tests on 28 metals, its plasma frequencies missed the measured ones by 13% in the median and were mostly too high, most of all in the magnets Fe and FeSn, at 1.7 and 2.6 times the measured."}, "notes": ["BoltzTraP2 interpolated the bands from 216 irreducible k-points. The sums over the Fermi surface are at 300 K, without spin–orbit coupling. The plasma frequency is Drude's, unscreened. All electrons are taken to have one mean free path λ, which isn't calculated. Correlations that make electrons heavier are left out."], "values": {"plasma_frequency_eV": 3.34, "rms_fermi_velocity_1e5_m_per_s": 7.63, "resistivity_times_mean_free_path_1e-16_ohm_m2": 35.8, "lowest_plasma_frequency_eV": 2.51, "highest_plasma_frequency_eV": 4.29, "resistivity_times_mean_free_path_along_best_axis_1e-16_ohm_m2": 23.0, "resistivity_times_mean_free_path_along_worst_axis_1e-16_ohm_m2": 60.5}, "structure": {"cell": {"a": 12.346, "b": 5.216, "c": 9.078, "beta": 92.86}, "sites": [["Hg", "4i", 0.0661, 0, 0.3777], ["Hg", "4i", 0.1126, 0, 0.0674], ["Hg", "4i", 0.2725, 0, 0.8434], ["Hg", "4i", 0.3071, 0, 0.5324], ["I", "4i", 0.4164, 0, 0.2348]], "relaxed_in": "r²SCAN+rVV10", "starting_structure": "a calculated one from the Alexandria database"}, "ground_state": {"method": "r²SCAN+rVV10", "program": "dft", "energy_above_hull_meV_per_atom": 16, "magnetic_order": "none"}, "notes_on_the_results": {"notes": ["The plasma frequency is 4.29 eV at 8° from c, 2.95 along b and 2.51 at 8° from the normal to the bc plane, with a root mean square of 3.34. On their own k-mesh, these sums have 0.21 states per eV and atom at the Fermi level.", "The resistivity times λ is 23.0 × 10⁻¹⁶ Ω m² at 8° from c, 42.0 along b and 60.5 at 8° from the normal to the bc plane, with a harmonic mean of 35.8.", "The remaining notes are on the crystal's structure and ground state.", "The crystal's relaxation began in space group C2 with 10 atoms in the primitive cell, and ended within 0.03 Å of the higher symmetry of space group C2/m."]}, "run_times": {"this_property": ["r²SCAN+rVV10 single point with band energies, 3 runs (10 atoms, 200 k-points): from 29 s (bands at 85 k-points) to 71 s (bands at 216 k-points) on 16 vCPUs (Intel Xeon), summing to 2.8 min.", "BoltzTraP2, band interpolation and Boltzmann transport, 2 runs (10 atoms): 6 s (2 bands, 85 irreducible k-points) and 7 s (3 bands, 216 irreducible k-points) on 4 vCPUs (Intel Xeon).", "Together these used 45 vCPU-minutes."]}}